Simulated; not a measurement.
{"formula": "MnFeGa12", "space_group": "Pm", "property": "relaxed structure and formation energy", "method": {"name": "r²SCAN", "program": "dft", "known_error": "On magnetic metals in our tests, it missed measured formation enthalpies by 0.08 eV per atom and volumes by 2% on average. Its competing phases and elements may have used any of our builds. Put on one zero, their energies agreed within 0.13 meV per atom in nine of ten, but about one magnetic run in fifty ended in another state."}, "notes": ["The hull is built from a list of measured and predicted phases of these elements, in the same method. Most of those were relaxed by a learned potential and then loosely by DFT, which in a few left the potential's cell as it was.", "In our tests the cohesive energies of 22 transition metals missed by 0.4 eV per atom on average, and a compound carries its elements' errors in proportion.", "The states at the Fermi level are averaged over about 0.1 eV.", "A label such as Ga1 counts that element's sites, in the structure's order.", "The formation energy is relative to antiferromagnetic δ-Mn (lower in r²SCAN than its usual form), ferromagnetic bcc Fe and α-Ga.", "r²SCAN puts the magnetic metals Cr, Fe and Co too low in energy beside many of their compounds, so one that has been made can seem unstable, most of all where that element is among its competing phases. In our tests, the formation energies of CoSb, Co₂P, Zr₂Co, HfCo₂, FeGe, FeSi and Cr₃Si lay about 0.1 to 0.2 eV per atom above measured ones, but those of Pt's alloys with Cr or Fe (CrPt₃, FePt, FePt₃ and Fe₃Pt) lay about as far below.", "r²SCAN can give a metal moments that are too large, or that the real one lacks, and can choose the wrong order."], "values": {"formation_energy_eV_per_atom": 0.017, "energy_above_hull_meV_per_atom": 96, "cohesive_energy_eV_per_atom": 2.98, "band_gap_eV": 0.0, "states_at_fermi_level_per_eV_per_atom": 0.4, "unenhanced_sommerfeld_coefficient_mJ_per_K2_per_mol_of_atoms": 0.93, "density_g_per_cm3": 6.6, "volume_Å3_per_atom": 17.03, "magnetic_order": "antiferromagnetic", "kind_of_order_is_decided_in_this_method": true, "net_moment_μB_per_formula_unit": 0.0, "dimensions_of_bonding": 3, "is_polar": true, "nearest_neighbours_Å": {"Fe–Ga": 2.42, "Mn–Ga": 2.43}, "neighbours": {"Mn": "9 Ga at 2.43 to 2.61 Å", "Fe": "9 Ga at 2.42 to 2.57 Å", "Ga1": "1 Mn at 2.57 Å and 7 Ga at 2.73 to 3.05 Å", "Ga2": "2 Mn at 2.43 and 2.45 Å (178° apart) and 7 Ga at 2.75 to 3.12 Å", "Ga3": "2 Fe at 2.42 and 2.46 Å (179° apart) and 7 Ga at 2.72 to 3.06 Å", "Ga4": "1 Fe at 2.49 Å and 7 Ga at 2.70 to 3.04 Å", "Ga5 and Ga8": "1 Mn at 2.56 to 2.61 Å, 1 Fe at 2.52 to 2.57 Å and 7 Ga (6 at 2.60 to 2.77 and 1 at 3.30 Å)", "Ga6": "1 Fe at 2.53 Å and 8 Ga at 2.61 to 3.20 Å", "Ga7": "1 Mn at 2.57 Å and 8 Ga at 2.60 to 3.20 Å"}, "lowest_mixture_of_other_formulas": [{"formula": "MnGa4", "space_group": "Im-3m", "share_of_atoms": 0.357, "formation_energy_eV_per_atom": -0.14, "structure_is_from": "the Materials Project"}, {"formula": "Ga", "share_of_atoms": 0.357}, {"formula": "FeGa3", "space_group": "P4_2/mnm", "share_of_atoms": 0.286, "formation_energy_eV_per_atom": -0.103, "structure_is_from": "the Materials Project"}], "energy_above_that_mixture_meV_per_atom": 96}, "structure": {"cell": {"a": 4.877, "b": 8.389, "c": 6.044, "beta": 105.34}, "sites": [["Mn", "1a", 0, 0, 0], ["Fe", "1b", 0.0699, 0.5, 0.2251], ["Ga", "1a", 0.2716, 0, 0.4276], ["Ga", "1a", 0.5035, 0, 0.0058], ["Ga", "1b", 0.5647, 0.5, 0.2219], ["Ga", "1b", 0.7796, 0.5, 0.8183], ["Ga", "2c", 0.1966, 0.2806, 0.9718], ["Ga", "2c", 0.3113, 0.3421, 0.5793], ["Ga", "2c", 0.7592, 0.1602, 0.6393], ["Ga", "2c", 0.869, 0.226, 0.251]], "relaxed_in": "r²SCAN", "before_relaxation": {"source": "a guess, made by putting other elements into another crystal's structure, and relaxing or resizing it with learned potentials", "space_group": "Amm2", "cell": {"a": 8.972, "b": 7.653, "c": 6.583}, "sites": [["Mn", "2a", 0, 0, 0], ["Fe", "2b", 0.5, 0, 0.1126], ["Ga", "4c", 0.1469, 0, 0.6747], ["Ga", "4c", 0.3553, 0, 0.4293], ["Ga", "4d", 0, 0.1841, 0.325], ["Ga", "4e", 0.5, 0.1838, 0.7889], ["Ga", "8f", 0.2536, 0.1736, 0.0538]]}}, "notes_on_the_results": {"notes": ["A learned potential took the first steps in at least one of the crystal's relaxations, and DFT finished the one that gave this structure. No distortion of lower symmetry was looked for, except any that an order of spins or orbitals brings, so the crystal may be unstable against one.", "The crystal's relaxation began in space group Amm2 with 14 atoms in the primitive cell, and didn't keep that symmetry.", "Another structure of this formula, one built by analogy with a form of MnFeAl₁₂, in space group Pm too but with its atoms arranged differently, lies 10 meV per atom above the crystal."]}, "run_times": {"relaxation_and_ground_state": ["The learned potential PET-OMat, first guess at the structure, which DFT may not use (14 atoms): 9 s on 4 vCPUs (AMD EPYC).", "r²SCAN single point, 2 runs (14 atoms): 24 s (216 k-points, light settings) and 26 s (48 k-points, spin-polarised) on 4 vCPUs (AMD EPYC).", "r²SCAN single point, 38 runs (spin-polarised): from 13 s (14 atoms, 192 k-points, light settings) to 2.5 min (28 atoms, 192 k-points) on 16 vCPUs, summing to 21 min.", "r²SCAN relaxation, 16 runs (spin-polarised): from 36 s (14 atoms, 192 k-points, 6 steps) to 5.7 min (28 atoms, 90 k-points, 14 steps) on 16 vCPUs, summing to 26 min.", "r²SCAN single point, 15 runs (spin-polarised, light settings): from 75 s (14 atoms, 160 k-points) to 7.7 min (28 atoms, 80 k-points) on 4 vCPUs (Intel Xeon), summing to 50 min.", "r²SCAN single point, 5 runs (28 atoms, spin-polarised): from 2.2 min (200 k-points) to 14 min (480 k-points) on 16 vCPUs (Intel Xeon), summing to 29 min.", "r²SCAN relaxation, 3 runs (28 atoms, spin-polarised): from 2.6 min (90 k-points, 3 steps) to 7.7 min (90 k-points, 7 steps) on 16 vCPUs (Intel Xeon), summing to 15 min.", "r²SCAN single point with band energies (28 atoms, 200 k-points, bands at 171 k-points, spin-polarised): 4.6 min on 16 vCPUs (Intel Xeon).", "Together these used 29 vCPU-hours."]}}